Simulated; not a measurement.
{"formula": "TiSi2", "space_group": "P6_222", "property": "Bader charges", "method": {"name": "r²SCAN, with Bader's analysis of the density", "program": "our DFT code", "known_error": "In our tests on over 100 crystals, our DFT code's and VASP's mean charges of an element differed by 0.01 e in the median, and by about 0.3 e at most, in perchlorates, where our DFT code's match a calculation with all the electrons."}, "notes": ["A Bader charge is not an oxidation state: in a salt it's usually smaller, and in an alloy it also counts how the atoms share the space.", "Our own script averages the atoms' charges, and gives any maximum of the density on a bond between two like atoms of a non-metal or metalloid to those atoms.", "Electrons between the atoms, as in an electride, count as an atom's unless the density has a maximum there."], "values": {"mean_charges_e": {"Ti": 1.27, "Si": -0.63}, "mean_basin_volumes_Å3": {"Ti": 9.7, "Si": 16.1}}, "structure": {"cell": {"a": 4.707, "c": 6.559}, "sites": [["Ti", "3c", 0.5, 0, 0], ["Si", "6i", 0.1616, 0.3232, 0]], "relaxed_in": "r²SCAN", "starting_structure": "a calculated one from the Materials Cloud three-dimensional crystals database, as copied in the data set Massive Atomic Diversity"}, "ground_state": {"method": "r²SCAN", "program": "our DFT code", "energy_above_hull_meV_per_atom": 38, "magnetic_order": "none"}, "notes_on_the_results": {"notes": ["The remaining notes are on the crystal's structure and ground state.", "The crystal lies 38 meV per atom above another structure of this formula, one from the Materials Project in space group Cmcm."]}, "run_times": {"this_property": ["Our DFT code, r²SCAN single point with Bader charges (9 atoms, 968 k-points): 35 s on 4 vCPUs (Intel Xeon)."]}}